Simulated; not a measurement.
{"formula": "CaNi2(AsO4)2", "space_group": "R-3", "property": "band gap and magnetic moments under pressure", "method": {"name": "r²SCAN+U (U = 2.4 eV on Ni), from cells of slightly less and more volume with the shape and atoms relaxed, at 0 K", "program": "dft", "known_error": "In our tests of r²SCAN on nine mostly stiff crystals without moments, the gap's dE/d ln V was on average 1.0 eV from the measured one and its dE/dP 7 meV per GPa, though a soft crystal's error per GPa can be many times that, and those tests say nothing of a magnet's slopes."}, "notes": ["The remaining notes are on the crystal's structure and ground state.", "In our tests on oxides of divalent Mn or Ni, the gap in r²SCAN with a U was mostly too narrow, by up to 1.8 eV.", "r²SCAN+U can choose the wrong magnetic order, or give one to a crystal that really has none."], "structure": {"cell": {"a": 4.922, "c": 21.393}, "sites": [["Ca", "3a", 0, 0, 0], ["Ni", "6c", 0, 0, 0.1713], ["As", "6c", 0, 0, 0.4179], ["O", "6c", 0, 0, 0.3407], ["O", "18f", 0.0133, 0.3277, 0.1099]], "relaxed_in": "r²SCAN+U (U = 2.4 eV on Ni)", "starting_structure": "a calculated one from the Open Quantum Materials Database"}, "values": {"gap_slope_with_pressure_meV_per_GPa": 29.1, "gap_slope_with_log_volume_eV": -2.2, "least_direct_gap_slope_with_log_volume_eV": -2.2, "log_moment_slope_with_log_volume": 0.0, "hydrostatic_bulk_modulus_GPa": 75.5}, "ground_state": {"method": "r²SCAN+U", "program": "dft", "energy_above_hull_meV_per_atom": 61, "band_gap_eV": 3.68, "magnetic_order": "antiferromagnetic"}, "notes_on_the_results": {"notes": ["With 2% less and more volume (steps of 0.02 in ln V), and the shape and atoms relaxed, in the same magnetic order, the pressure changes by +1.66 and −1.36 GPa, which is a bulk modulus of 75.5 GPa. Each 1% of volume changes a by 0.14% and c by 0.72%.", "The r²SCAN+U gap changes by +46 meV when squeezed and by −42 meV when stretched, so dE/d ln V is −2.20 eV and dE/dP is 29.1 meV per GPa.", "The gap stays direct, so the least direct gap has nearly the same slope.", "The integral of the spin density's size, which is 0.31 μB per atom, changes by −0.01% when squeezed and by +0.01% when stretched, so d ln m/d ln V is 0.00."]}, "run_times": {"this_property": ["r²SCAN+U relaxation in a fixed cell, 11 runs (26 atoms, 128 k-points, spin-polarised): from 41 s (2 steps) to 81 s (5 steps) on 16 vCPUs (AMD EPYC), summing to 11 min.", "r²SCAN+U single point with band energies, 3 runs (26 atoms, 128 k-points, bands at 82 k-points, spin-polarised): 42 to 47 s each on 16 vCPUs (AMD EPYC), summing to 2.2 min.", "Together these used 3.5 vCPU-hours."]}}